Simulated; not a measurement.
{"formula": "UBrF2", "space_group": "Cmcm", "property": "electric field gradients and quadrupole couplings", "method": {"name": "r²SCAN+U (U = 1 eV on uranium)", "program": "dft", "known_error": "In our tests on 74 crystals, none a known magnet or with a U, 83 quadrupole couplings lay typically 10% from the measured ones, but small ones can be far off, and in four salts with nearly degenerate d orbitals Fe's Mössbauer splittings were mostly 1.6 to 3 times too large."}, "notes": ["The gradients are for atoms at rest. Vzz is the tensor's principal value of largest size. A coupling is the size of eQVzz/h, for the isotope's tabulated quadrupole moment Q (Stone, IAEA, INDC(NDS)-0833, 2021).", "Spin–orbit coupling is left out, which can move the gradients at and beside U. In our tests it moved some heavy elements' by next to nothing, and Bi's in Bi₂Se₃ by over half.", "The gradients are those of the magnetic state, whose order, uneven filling of the orbitals or slight distortion can give a site a gradient or an asymmetry that the structure's symmetry forbids. Where it makes a site's atoms differ, the largest is given. An NQR line leaves out the hyperfine field of that order, which would split it.", "The remaining notes are on the crystal's structure and ground state.", "The ground state's moments on uranium are the spins alone, without the orbital moments that spin–orbit coupling brings. The real moments on uranium, and their order, may be quite different, or they may vanish.", "In our tests on UO₂, CeO₂ and CeF₃, the gap in r²SCAN+U was about 1 to 3 eV too narrow (against the measured gaps in Chen and Kaltsoyannis, J. Phys. Chem. C 126, 11426, 2022; Lukens et al., Chemical Science, 2023; and Itoh et al., Journal of Luminescence, 2009).", "With spin–orbit coupling a gap in r²SCAN+U is usually too narrow, so it needn't be nearer the real one than the gap without.", "r²SCAN+U can choose the wrong magnetic order, or give one to a crystal that really has none."], "caution": "Some of these results are doubtful; see the notes after them.", "values": {"sites": {"U": {"Vzz_1e21_V_per_m2": null}, "Br": {"Vzz_1e21_V_per_m2": 13.8, "asymmetry": 0.92, "Vzz_axis": "along b (towards a neighbouring U)", "isotope": "79Br", "quadrupole_coupling_size_MHz": 103, "highest_NQR_line_MHz": 58.3}, "F": {"Vzz_1e21_V_per_m2": -3.57, "asymmetry": 0.17}}}, "structure": {"cell": {"a": 4.02, "b": 10.934, "c": 7.226}, "sites": [["U", "4c", 0, 0.2239, 0.25], ["Br", "4c", 0, 0.946, 0.25], ["F", "8f", 0, 0.3158, 0.5655]], "relaxed_in": "r²SCAN+U (U = 1 eV on uranium)", "starting_structure": "a calculated one from the Alexandria database"}, "ground_state": {"method": "r²SCAN+U", "program": "dft", "energy_above_hull_meV_per_atom": 12, "magnetic_order": "ferromagnetic", "kind_of_order_is_decided_in_this_method": false}, "notes_on_the_results": {"notes": ["In 10²¹ V/m², Vzz comes out as +34.9 (asymmetry 0.21) at U. That isn't given as a value, since the f shell may be partly filled, and this calculation can't be relied on for which of its orbitals are filled.", "By Löwdin's projections, Br's p orbital along the axis of Vzz holds 1.71 electrons, and the two across it 1.84 each on average. These counts move charge from anions to cations, so they compare only between sites with like neighbours, and to about 0.03 electron. In our tests an imbalance of under 0.2 electron followed the gradient poorly.", "Where the asymmetry is near 1, Vzz's sign and axis say little.", "The remaining notes are on the crystal's structure and ground state.", "The magnetic order is undecided, since the lowest states are too close to rank with confidence.", "The gap depends on the order: in r²SCAN+U and on the same k-points, another state, with opposed spins and no net moment, has a gap that is 0.09 eV wider.", "The electrons with a U may settle in several states, and this is the lowest that a search found in this cell."]}, "run_times": {"this_property": ["r²SCAN+U single point with electric field gradients (8 atoms, 288 k-points, spin-polarised): 88 s on 4 vCPUs (Intel Xeon).", "r²SCAN+U single point (8 atoms, 288 k-points, spin-polarised): 77 s on 4 vCPUs (Intel Xeon).", "Together these used 11 vCPU-minutes."]}}